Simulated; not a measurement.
{"formula": "Ga2GeSe", "space_group": "I-42d", "property": "shifts of the vibrations at Γ with pressure", "method": {"name": "harmonic modes at Γ, from force constants by perturbation theory in r²SCAN, in cells with 2% less and more volume, with the shape and atoms relaxed", "program": "The DFT code, with our own scripts for the modes and their slopes", "known_error": "In our tests on 14 insulators without moments, half of 62 measured slopes, all under 10 cm⁻¹ per GPa, were met within 0.4, and nine in ten within 1.1."}, "notes": ["A Grüneisen parameter is −d ln ν/d ln V, and a slope is that times the frequency over the bulk modulus, both at zero pressure and 0 K.", "In our tests, two codes' Grüneisen parameters differed by up to 0.15 for lines above 170 cm⁻¹, and mostly by up to 0.4 for those from 90 to 150, and none under 90 was compared. For a line near 90 cm⁻¹ that pressure softens fast, they were −5.9 and −4.4.", "Polar modes are taken at their transverse frequencies."], "values": {"highest_mode_slope_cm-1_per_GPa": 5.2, "highest_mode_gruneisen_parameter": 1.04, "least_gruneisen_parameter_of_modes_from_50_cm-1": -0.9, "modes": [{"frequency_cm-1": 70, "symmetry": "E", "allowed_in": "Raman and infrared", "gruneisen_parameter": -0.9, "slope_cm-1_per_GPa": -1.1, "kinetic_energy_and_motion": "Ga 66%, Se 20%"}, {"frequency_cm-1": 90, "symmetry": "E", "allowed_in": "Raman and infrared", "gruneisen_parameter": 0.0, "slope_cm-1_per_GPa": 0.0, "kinetic_energy_and_motion": "Ga 64%, Ge 31%"}, {"frequency_cm-1": 103, "symmetry": "B1", "allowed_in": "Raman", "gruneisen_parameter": 0.0, "slope_cm-1_per_GPa": 0.0, "kinetic_energy_and_motion": "Ga 62%, Ge 24%"}, {"frequency_cm-1": 104, "symmetry": "B2", "allowed_in": "Raman and infrared", "gruneisen_parameter": 0.0, "slope_cm-1_per_GPa": 0.0, "kinetic_energy_and_motion": "Ga 58%, Ge 25%, Se 17%"}, {"frequency_cm-1": 162, "symmetry": "E", "allowed_in": "Raman and infrared", "gruneisen_parameter": 1.9, "slope_cm-1_per_GPa": 5.0, "kinetic_energy_and_motion": "Se 75%, Ge 19%; stretches Ga–Se"}, {"frequency_cm-1": 164, "symmetry": "B1", "allowed_in": "Raman", "gruneisen_parameter": 2.0, "slope_cm-1_per_GPa": 5.5, "kinetic_energy_and_motion": "Se 86%; stretches Ga–Se"}, {"frequency_cm-1": 170, "symmetry": "B2", "allowed_in": "Raman and infrared", "gruneisen_parameter": 2.34, "slope_cm-1_per_GPa": 6.6, "kinetic_energy_and_motion": "Se 56%, Ga 43%; stretches Ga–Se"}, {"frequency_cm-1": 178, "symmetry": "A2", "allowed_in": "neither Raman nor infrared", "gruneisen_parameter": 1.21, "slope_cm-1_per_GPa": 3.6, "kinetic_energy_and_motion": "Ga 100%; stretches Ga–Se"}, {"frequency_cm-1": 184, "symmetry": "E", "allowed_in": "Raman and infrared", "gruneisen_parameter": 2.16, "slope_cm-1_per_GPa": 6.7, "kinetic_energy_and_motion": "Se 69%, Ga 28%; stretches Ga–Se"}, {"frequency_cm-1": 186, "symmetry": "A1", "allowed_in": "Raman", "gruneisen_parameter": 1.21, "slope_cm-1_per_GPa": 3.8, "kinetic_energy_and_motion": "Ga 100%"}, {"frequency_cm-1": 235, "symmetry": "A2", "allowed_in": "neither Raman nor infrared", "gruneisen_parameter": 1.0, "slope_cm-1_per_GPa": 3.9, "kinetic_energy_and_motion": "Ga 100%; stretches Ga–Ge"}, {"frequency_cm-1": 241, "symmetry": "E", "allowed_in": "Raman and infrared", "gruneisen_parameter": 1.33, "slope_cm-1_per_GPa": 5.4, "kinetic_energy_and_motion": "Ge 57%, Ga 39%; stretches Ga–Ge"}, {"frequency_cm-1": 248, "symmetry": "B1", "allowed_in": "Raman", "gruneisen_parameter": 1.34, "slope_cm-1_per_GPa": 5.5, "kinetic_energy_and_motion": "Ge 71%, Ga 29%; stretches Ga–Ge"}, {"frequency_cm-1": 286, "symmetry": "E", "allowed_in": "Raman and infrared", "gruneisen_parameter": 1.12, "slope_cm-1_per_GPa": 5.4, "kinetic_energy_and_motion": "Ge 51%, Ga 49%; stretches Ga–Ge"}, {"frequency_cm-1": 297, "symmetry": "B2", "allowed_in": "Raman and infrared", "gruneisen_parameter": 1.04, "slope_cm-1_per_GPa": 5.2, "kinetic_energy_and_motion": "Ga 51%, Ge 49%; stretches Ga–Ge"}], "bulk_modulus_GPa": 60, "percent_change_of_axes_for_1_percent_of_volume": {"a": 0.34, "c": 0.32}}, "structure": {"cell": {"a": 5.728, "c": 11.579}, "sites": [["Ga", "8d", 0.2283, 0.25, 0.125], ["Ge", "4a", 0, 0, 0], ["Se", "4b", 0, 0, 0.5]], "relaxed_in": "r²SCAN", "starting_structure": "a calculated one from the Alexandria database"}, "ground_state": {"method": "r²SCAN", "program": "dft", "energy_above_hull_meV_per_atom": 0, "magnetic_order": "none"}, "notes_on_the_results": {"notes": ["A separate calculation of its harmonic spectrum, by frozen waves, found no imaginary mode at its own wavevectors.", "The remaining notes are on the crystal's structure and ground state.", "At its size, the gap in r²SCAN is typically 20 to 40% too narrow, by our tests, and can be under half the real one."]}, "run_times": {"this_property": ["r²SCAN relaxation in a fixed cell, 5 runs (8 atoms, 200 k-points): from 14 s (2 steps) to 27 s (3 steps) on 4 vCPUs (AMD EPYC), summing to 91 s.", "r²SCAN DFPT Γ-point phonons with their ground state, 3 runs (8 atoms, 147 k-points): 24 to 29 s each on 16 vCPUs (AMD EPYC), summing to 79 s.", "Together these used 27 vCPU-minutes."]}}